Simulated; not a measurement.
{"formula": "Mg5Zr", "space_group": "P4/mmm", "property": "orbital make-up of the electronic states", "method": {"name": "r²SCAN, with Löwdin's projections of the states", "program": "our DFT code", "known_error": "In our tests on 61 crystals, our DFT code and VASP agreed within 0.05 eV on a centre and 1 point on a share nine times in ten, but another choice of orbitals often changes a share by 10 to 60% of itself, and typically moves a centre by 0.1 eV, or by 0.3 for an early metal's d and 0.7 for a metal's p."}, "notes": ["Our DFT code projects the states on free atoms' orbitals, made orthogonal by Löwdin's method, and our own script averages over energy, so counts and shares are approximate.", "A shell's centre is the mean energy of the middle 80% of its filled states, over all its element's atoms, and its marks are the means around their 10% and 90% points. Its count includes its share of the bonds, so a formally empty shell has one too.", "Energies are from the Fermi level, and states are counted down to −17 eV. A shell may have gaps between its marks, so its centre is a mean and needn't be a level. Weight in a distant band can pull a mark far out, and the centre too.", "Densities of states are of both spins, and are converged to about 5%, except beside narrow peaks and in dips. Those at the Fermi level are averaged over about 0.1 eV, so beside a steep edge they take in its tail."], "caution": "Some of these results are doubtful; see the notes after them.", "values": {"filled_shells": {"Zr 4d": {"electrons_per_atom": 3.6, "centre_eV": -1.09, "lower_mark_eV": -2.6, "upper_mark_eV": -0.2}}, "states_at_the_fermi_level_per_eV_per_atom": 0.42, "mean_states_per_eV_per_atom_in_ranges_from_the_fermi_level": {"−1.5 to 0 eV": 0.6, "−0.3 to 0 eV": 0.56, "0 to 0.3 eV": 0.36, "0 to 1.5 eV": 0.51}, "shares_at_the_fermi_level_percent": {"Zr 4d": 49, "the rest": 51}, "states_at_the_fermi_level_per_eV_per_atom_of_its_element": {"Zr 4d": 1.24}}, "structure": {"cell": {"a": 3.223, "c": 12.884}, "sites": [["Mg", "1a", 0, 0, 0], ["Mg", "2g", 0, 0, 0.3315], ["Mg", "2h", 0.5, 0.5, 0.165], ["Zr", "1d", 0.5, 0.5, 0.5]], "relaxed_in": "r²SCAN", "starting_structure": "a calculated one from the Alexandria database"}, "ground_state": {"method": "r²SCAN", "program": "our DFT code", "energy_above_hull_meV_per_atom": 18, "magnetic_order": "none"}, "notes_on_the_results": {"notes": ["Within 1.5 eV of the Fermi level the density of states, per eV and atom and averaged over about 0.1 eV, is highest (0.74) at +0.65 eV. Within 1.5 eV of the Fermi level it is lowest (0.28) at +0.35 eV.", "The rest of the states lies in shells that aren't named, such as most elements' outer s, or in no orbital, as between the atoms. At the Fermi level it is so large that the named shells are a poor description. Most metals' empty p shells aren't projected on, so their neighbours' counts and shares take in part of that weight."]}, "run_times": {"this_property": ["Our DFT code, r²SCAN single point with density of states (6 atoms, 363 k-points, 2,000-point k-mesh for the density of states): 20 s on 4 vCPUs (AMD EPYC)."]}}